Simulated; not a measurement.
{"formula": "AgSbS", "space_group": "Pnma", "property": "lattice thermal conductivity", "of": {"temperature_K": 300}, "method": {"name": "the phonons' Boltzmann equation with three-phonon, four-phonon and isotope scattering, and wave-like tunnelling between branches, on forces from r²SCAN+rVV10", "program": "The DFT code, phono3py 4.13 and FourPhonon 1.3, with our own scripts for the force constants", "known_error": "In our test of r²SCAN near 300 K on 7 crystals with such strongly damped phonons, it was typically a factor of 1.4 from the measured value, and mostly too low."}, "notes": ["The crystal is taken as perfectly ordered, and any mixing of its elements on one kind of site, as in a solid solution, would usually lower the conductivity, and greatly if their masses differ widely.", "The conductivity is a mean over directions, for the perfect lattice as it is at 0 K, whether or not that survives to this temperature.", "The force constants were fitted to the forces in 118 randomly displaced supercells, without the long-range forces of Born charges, for which the crystal's gap in r²SCAN+rVV10 is too narrow.", "The strongest bonds set the cubic forces' share, which says little of a loosely held atom.", "The carriers' medians are weighted by the heat that each mode carries, and that of the free path needn't be the product of the other two. These medians follow whichever modes still carry the heat, so more scattering can raise them.", "The carriers' speed along a direction is only its part that way, and the figures that name no direction are of the mean.", "Branches are counted from the lowest at each wavevector.", "The phonons' mesh has 675 wavevectors, and a listed mode's share of the heat is that of all its equivalent wavevectors together. The modes nearest Γ also stand for the longer waves that the mesh misses, so their shares, and those of the lowest frequencies, depend on the mesh. The four-phonon rates are sampled at random, so the lifetime and share of a mode that is scattered mostly that way can be far off.", "Tunnelling between branches is in the conductivity, and is left out of the shares of the heat and of the medians.", "The grains' walls are taken to scatter every phonon. The values by axis within one grain have the bulk crystal's tunnelling.", "Wavevectors q are in the reciprocal axes of the conventional cell.", "The values leave out spin–orbit coupling.", "The remaining notes are on the crystal's structure and ground state.", "r²SCAN+rVV10 puts Cu's and Ag's filled d levels too high, so such a compound's gap is typically 0.6 to 1.1 eV too narrow, and can close."], "caution": "Some of these results are doubtful; see the notes after them.", "values": {"conductivity_W_per_m_K": 0.56, "conductivity_by_axis_W_per_m_K": {"a": 0.38, "b": 0.9, "c": 0.39}, "isotopically_pure_conductivity_W_per_m_K": 0.56, "conductivity_in_100_nm_grains_W_per_m_K": 0.52, "conductivity_by_axis_within_one_100_nm_grain_W_per_m_K": {"a": 0.35, "b": 0.85, "c": 0.35}, "frequency_below_which_heat_is_carried_in_100_nm_grains_cm-1": {"50%": 34, "90%": 110}, "percent_of_heat_by_the_lowest_three_branches_in_100_nm_grains": 28, "lattice_thermal_diffusivity_mm2_per_s": 0.38, "isochoric_heat_capacity_MJ_per_m3_K": 1.47, "heat_carriers": {"median_free_path_nm": 3.9, "median_speed_km_per_s": 1.3, "median_lifetime_ps": 3.0, "percent_of_heat_capacity_that_carries_half_the_heat": 2.7}, "heat_carriers_along_the_best_direction": {"median_speed_km_per_s": 1.3, "median_lifetime_ps": 2.8, "percent_of_heat_capacity_that_carries_half_the_heat": 2.2}, "heat_carriers_along_the_worst_direction": {"median_speed_km_per_s": 0.85, "median_lifetime_ps": 3.5, "percent_of_heat_capacity_that_carries_half_the_heat": 0.54}, "frequency_below_which_heat_is_carried_cm-1": {"50%": 30, "90%": 101}, "percent_of_heat_by_frequency_cm-1": {"0 to 25": 36, "25 to 50": 40, "50 to 75": 11, "75 to 100": 4, "100 to 125": 3, "125 to 150": 0, "150 to 175": 1, "175 to 200": 1, "200 to 225": 2, "over 225": 4}, "percent_of_heat_by_branch": {"1": 13, "2": 9, "3": 9, "4": 11, "5": 9, "6": 6, "7 to 36": 44}, "modes_that_carry_the_most_heat": [{"branch": 4, "at": "q = (0, 1/15, 0)", "equivalent_wavevectors": 2, "frequency_cm-1": 19, "speed_km_per_s": 3.5, "lifetime_ps": 18, "percent_of_heat": 3.4}, {"branch": 3, "at": "q = (0, 0, 1/9)", "equivalent_wavevectors": 2, "frequency_cm-1": 11, "speed_km_per_s": 1.8, "lifetime_ps": 39, "percent_of_heat": 2.4}, {"branch": 4, "at": "q = (1/5, 0, 0)", "equivalent_wavevectors": 2, "frequency_cm-1": 19, "speed_km_per_s": 3.2, "lifetime_ps": 14, "percent_of_heat": 2.3}, {"branch": 5, "at": "q = (0, 0, 1/9)", "equivalent_wavevectors": 2, "frequency_cm-1": 21, "speed_km_per_s": 3.3, "lifetime_ps": 8.0, "percent_of_heat": 1.7}, {"branch": 3, "at": "q = (1/5, 0, 0)", "equivalent_wavevectors": 2, "frequency_cm-1": 10, "speed_km_per_s": 1.8, "lifetime_ps": 25, "percent_of_heat": 1.4}, {"branch": 1, "at": "q = (0, 1/15, 1/9)", "equivalent_wavevectors": 4, "frequency_cm-1": 11, "speed_km_per_s": 1.2, "lifetime_ps": 26, "percent_of_heat": 1.2}, {"branch": 1, "at": "q = (1/5, 1/15, 1/9)", "equivalent_wavevectors": 8, "frequency_cm-1": 10, "speed_km_per_s": 1.1, "lifetime_ps": 19, "percent_of_heat": 1.2}, {"branch": 1, "at": "q = (0, 0, 1/9)", "equivalent_wavevectors": 2, "frequency_cm-1": 9, "speed_km_per_s": 1.4, "lifetime_ps": 29, "percent_of_heat": 1.1}], "heat_capacity_weighted_anharmonic_linewidth_percent_of_frequency": 7.6, "that_linewidth_without_four_phonon_scattering_percent": 4.5, "cubic_forces_at_classical_thermal_displacements_percent_of_harmonic": 24, "four_phonon_percent_of_heat_carrying_phonons_scattering": 41, "tunnelling_percent_of_conductivity": 23}, "structure": {"cell": {"a": 12.358, "b": 4.201, "c": 6.147}, "sites": [["Ag", "4c", 0.1783, 0.25, 0.0322], ["Sb", "4c", 0.0155, 0.25, 0.3434], ["S", "4c", 0.3328, 0.25, 0.3035]], "relaxed_in": "r²SCAN+rVV10", "starting_structure": "a calculated one from the Alexandria database"}, "ground_state": {"method": "r²SCAN+rVV10", "program": "dft", "energy_above_hull_meV_per_atom": 72, "magnetic_order": "none"}, "notes_on_the_results": {"notes": ["The conductivity would be 81% higher without four-phonon scattering, and 4% lower in the relaxation-time approximation.", "Our own correction for the longest sound waves, which phono3py's mesh samples poorly, gives 7% of the conductivity.", "Tunnelling isn't calculated again for the mean values without four-phonon scattering, with one isotope of each element and in grains, but is held at 0.13 W/(m K).", "By the fitted force constants, the lowest optical mode at Γ is 10 cm⁻¹, moving the atoms mostly along b, with 71% of its kinetic energy on Ag, 14% on S and 14% on Sb; and the lowest mode of the waves that double the cell, at q = (1/2, 0, 0), is 8 cm⁻¹, moving the atoms mostly along b, with 54% of its kinetic energy on Ag, 32% on Sb and 13% on S. Under 40 cm⁻¹ the fit can be off by tens of cm⁻¹, and can hide a weak instability.", "At 300 K its phonons are strongly damped. Heat then also shifts their frequencies, which is left out, and can change the value by a third or more.", "In its harmonic spectrum, by frozen waves, a mode at Γ or on the zone's boundary is too soft, beside the calculation's noise, to be sure of its frequency or that it's real."]}, "run_times": {"this_property": ["Drawing of randomly displaced supercells: 2 s on 4 vCPUs (AMD EPYC).", "r²SCAN+rVV10 single point, 122 runs: from 14 s (36 atoms, 16 k-points) to 1.7 min (60 atoms, 36 k-points) on 16 vCPUs (AMD EPYC), summing to 76 min.", "phono3py and FourPhonon, phonon Boltzmann transport with three-phonon scattering and randomly sampled four-phonon processes, after a fit of force constants to given forces (12 atoms, 675 three-phonon q-points): 2.8 min on 16 vCPUs (AMD EPYC).", "Together these used 21 vCPU-hours."]}}